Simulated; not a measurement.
{"formula": "Sc8RhSn2", "space_group": "Immm", "property": "orbital make-up of the electronic states", "method": {"name": "r²SCAN, with Löwdin's projections of the states", "program": "our DFT code", "known_error": "In our tests on 61 crystals, our DFT code and VASP agreed within 0.05 eV on a centre and 1 point on a share nine times in ten, but another choice of orbitals often changes a share by 10 to 60% of itself, and typically moves a centre by 0.1 eV, or by 0.3 for an early metal's d and 0.7 for a metal's p."}, "notes": ["Our DFT code projects the states on free atoms' orbitals, made orthogonal by Löwdin's method, and our own script averages over energy, so counts and shares are approximate.", "A shell's centre is the mean energy of the middle 80% of its filled states, over all its element's atoms, and its marks are the means around their 10% and 90% points. Its count includes its share of the bonds, so a formally empty shell has one too.", "Energies are from the Fermi level, and states are counted down to −12 eV, or −17 for Sc 3d, Sn 5s and Sn 5p. A shell may have gaps between its marks, so its centre is a mean and needn't be a level. Weight in a distant band can pull a mark far out, and the centre too.", "Densities of states are of both spins, and are converged to about 5%, except beside narrow peaks and in dips. Those at the Fermi level are averaged over about 0.1 eV, so beside a steep edge they take in its tail.", "The rest of the states lies in shells that aren't named, such as most elements' outer s, or in no orbital, as between the atoms. Most metals' empty p shells aren't projected on, so their neighbours' counts and shares take in part of that weight.", "The d shell of Sc is wide enough to take in part of the neighbours' states, so its weight in the filled states and at the Fermi level can be too high.", "These states are calculated without spin–orbit coupling, which would split Sn 5p.", "The remaining notes are on the crystal's structure and ground state.", "r²SCAN can give a metal moments that are too large, or that the real one lacks, and can choose the wrong order."], "structure": {"cell": {"a": 5.064, "b": 6.564, "c": 14.759}, "sites": [["Sc", "4g", 0, 0.2518, 0], ["Sc", "4i", 0, 0, 0.1857], ["Sc", "8l", 0, 0.2414, 0.3696], ["Rh", "2b", 0, 0.5, 0.5], ["Sn", "4j", 0.5, 0, 0.3144]], "relaxed_in": "r²SCAN", "starting_structure": "a calculated one from the Alexandria database"}, "values": {"filled_shells": {"Sc 3d": {"electrons_per_atom": 1.9, "centre_eV": -1.56, "lower_mark_eV": -3.8, "upper_mark_eV": -0.2}, "Rh 4d": {"electrons_per_atom": 8.3, "centre_eV": -3.25, "lower_mark_eV": -3.6, "upper_mark_eV": -2.7}, "Sn 5s": {"electrons_per_atom": 1.4, "centre_eV": -8.14, "lower_mark_eV": -8.7, "upper_mark_eV": -6.1}, "Sn 5p": {"electrons_per_atom": 3.5, "centre_eV": -2.85, "lower_mark_eV": -4.3, "upper_mark_eV": -1.6}}, "states_at_the_fermi_level_per_eV_per_atom": 0.68, "mean_states_per_eV_per_atom_in_ranges_from_the_fermi_level": {"−1.5 to 0 eV": 0.69, "−0.3 to 0 eV": 0.7, "0 to 0.3 eV": 1.0, "0 to 1.5 eV": 1.2}, "shares_at_the_fermi_level_percent": {"Sc 3d": 82, "Sn 5p": 3, "Rh 4d": 3, "the rest": 12}, "states_at_the_fermi_level_per_eV_per_atom_of_its_element": {"Sc 3d": 0.76, "Rh 4d": 0.21, "Sn 5s": 0.009, "Sn 5p": 0.11}}, "ground_state": {"method": "r²SCAN", "program": "our DFT code", "energy_above_hull_meV_per_atom": 77, "magnetic_order": "ferromagnetic"}, "notes_on_the_results": {"notes": ["Within 1.5 eV of the Fermi level the density of states, per eV and atom and averaged over about 0.1 eV, is highest (1.56) at +0.95 eV. Within 1.5 eV of the Fermi level it is lowest (0.51) at −0.45 eV."]}, "run_times": {"this_property": ["Our DFT code, r²SCAN single point with density of states (11 atoms, 8×8×8 k-mesh, 14×14×14 k-mesh for the density of states, spin-polarised): 2.7 min on 16 vCPUs (AMD EPYC)."]}}